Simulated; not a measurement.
{"formula": "LiTlTeSe3", "space_group": "Cmcm", "property": "orbital make-up of the electronic states", "method": {"name": "r²SCAN+rVV10, with Löwdin's projections of the states", "program": "our DFT code", "known_error": "In our tests on 61 crystals, our DFT code and VASP agreed within 0.05 eV on a centre and 1 point on a share nine times in ten, but another choice of orbitals often changes a share by 10 to 60% of itself, and typically moves a centre by 0.1 eV, or by 0.3 for an early metal's d and 0.7 for a metal's p."}, "notes": ["Our DFT code projects the states on free atoms' orbitals, made orthogonal by Löwdin's method, and our own script averages over energy, so counts and shares are approximate.", "A shell's centre is the mean energy of the middle 80% of its filled states, over all its element's atoms, and its marks are the means around their 10% and 90% points. Its count includes its share of the bonds, so a formally empty shell has one too.", "Energies are from the Fermi level, and states are counted down to −17 eV. A shell may have gaps between its marks, so its centre is a mean and needn't be a level. Weight in a distant band can pull a mark far out, and the centre too.", "Densities of states are of both spins, and are converged to about 5%, except beside narrow peaks and in dips. Those at the Fermi level are averaged over about 0.1 eV, so beside a steep edge they take in its tail.", "The rest of the states lies in shells that aren't named, such as most elements' outer s, or in no orbital, as between the atoms. Most metals' empty p shells aren't projected on, so their neighbours' counts and shares take in part of that weight.", "These states are calculated without spin–orbit coupling, which would split Se 4p, Te 5p and Tl 6p."], "structure": {"cell": {"a": 4.047, "b": 13.437, "c": 11.024}, "sites": [["Li", "4c", 0, 0.4302, 0.25], ["Tl", "4c", 0, 0.7258, 0.25], ["Te", "4a", 0, 0, 0], ["Se", "4c", 0, 0.042, 0.25], ["Se", "8f", 0, 0.3576, 0.0358]], "relaxed_in": "r²SCAN+rVV10", "starting_structure": "a calculated one from the Alexandria database"}, "values": {"filled_shells": {"Tl 6s": {"electrons_per_atom": 1.9, "centre_eV": -4.42, "lower_mark_eV": -5.7, "upper_mark_eV": -0.9}, "Tl 6p": {"electrons_per_atom": 1.0, "centre_eV": null, "lower_mark_eV": null, "upper_mark_eV": -1.2}, "Te 5s": {"electrons_per_atom": 1.9, "centre_eV": -11.44, "lower_mark_eV": -14.4, "upper_mark_eV": -4.0}, "Te 5p": {"electrons_per_atom": 3.2, "centre_eV": null, "lower_mark_eV": null, "upper_mark_eV": -2.1}, "Se 4p": {"electrons_per_atom": 4.6, "centre_eV": -2.12, "lower_mark_eV": -5.1, "upper_mark_eV": -0.6}}, "states_at_the_fermi_level_per_eV_per_atom": 0.14, "mean_states_per_eV_per_atom_in_ranges_from_the_fermi_level": {"−1.5 to 0 eV": 0.78, "−0.3 to 0 eV": 0.35, "0 to 0.3 eV": 0.072, "0 to 1.5 eV": 0.099}, "shares_at_the_fermi_level_percent": {"Se 4p": 70, "Te 5p": 14, "Te 5s": 9, "Tl 6s": 2, "Tl 6p": 1, "the rest": 4}, "states_at_the_fermi_level_per_eV_per_atom_of_its_element": {"Tl 6s": 0.018, "Tl 6p": 0.011, "Te 5s": 0.072, "Te 5p": 0.11, "Se 4p": 0.2}}, "ground_state": {"method": "r²SCAN+rVV10", "program": "our DFT code", "energy_above_hull_meV_per_atom": 29, "magnetic_order": "none"}, "notes_on_the_results": {"notes": ["Part of Tl 6p lies far down, among the s bands, which pull its lower mark down to −13.1 eV, and can pull its centre too, which comes out at −4.08 eV, so neither is given as a value.", "Part of Te 5p lies far down, among the s bands, which pull its lower mark down to −9.8 eV, and can pull its centre too, which comes out at −4.48 eV, so neither is given as a value.", "Within 1.5 eV of the Fermi level the density of states, per eV and atom and averaged over about 0.1 eV, is highest (1.24) at −1.15 eV. It stays above half of that from −2.28 to −0.28 eV, which reaches beyond those 1.5 eV. Within 1.5 eV of the Fermi level it is lowest (0.066) at +0.20 eV."]}, "run_times": {"this_property": ["Our DFT code, r²SCAN+rVV10 single point with density of states (12 atoms, 324 k-points, 1,734-point k-mesh for the density of states): 76 s on 16 vCPUs (Intel Xeon)."]}}